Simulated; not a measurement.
{"formula": "KTl2PaF8", "space_group": "I-4m2", "property": "spin–orbit splittings at the band edges", "method": {"name": "r²SCAN with spin–orbit coupling", "program": "dft", "known_error": "In our tests on 11 semiconductors with no atom heavier than tellurium, r²SCAN's split-off energies were typically 5% under the measured ones (in Carrier and Wei, arXiv:cond-mat/0403409), while its gaps are usually too narrow, and its spin splittings have had only one test against measurement (Sakano et al., arXiv:1205.3005)."}, "notes": ["The bands, and so the gap, were made self-consistent with spin–orbit coupling, with no atom moved.", "Coordinates of k are in the reciprocal axes of the conventional cell.", "The remaining notes are on the crystal's structure and ground state.", "Few compounds of Pa have been made, so a missing competing phase is likelier than usual.", "Where empty 5f levels set the gap, that in r²SCAN can be far narrower than a hybrid functional's, and we haven't tested it against measurement.", "With spin–orbit coupling a gap in r²SCAN is usually too narrow, so it needn't be nearer the real one than the gap without."], "values": {"r²SCAN_gap_without_the_coupling_eV": 3.52, "r²SCAN_gap_with_the_coupling_eV": 3.26, "valence_top_at": "zone-boundary point k = (0.5, 0.5, 0.5)", "conduction_bottom_at": "Γ", "valence_spin_splitting_meV": 7, "conduction_spin_splitting_meV": 0, "conduction_spin_splitting_coefficient_α_eV_Å": "under 0.05"}, "structure": {"cell": {"a": 6.147, "c": 11.868}, "sites": [["K", "2a", 0, 0, 0], ["Tl", "2b", 0, 0, 0.5], ["Tl", "2c", 0, 0.5, 0.25], ["Pa", "2d", 0, 0.5, 0.75], ["F", "16j", 0.2054, 0.2893, 0.8581]], "relaxed_in": "r²SCAN", "starting_structure": "a calculated one from the Alexandria database"}, "ground_state": {"method": "r²SCAN", "program": "dft", "energy_above_hull_meV_per_atom": 6, "magnetic_order": "none"}, "notes_on_the_results": {"notes": ["Without the coupling, neither edge is a threefold level that lies clear of the other bands, so no split-off energy is given.", "Spins at the valence edge: the band's two branches lie 7.4 meV apart. The edge is a valley away from the k-points at which time reversal makes them meet, so it has no linear coefficient.", "Spins at the conduction edge: the band's two branches lie within 1 meV of each other. Near Γ they have no splitting that is linear in k, or one with a coefficient under 0.05 eV Å. The fit gives about 0.009, which is too small to be resolved here."]}, "run_times": {"this_property": ["r²SCAN+SOC single point with band energies (12 atoms, 75 k-points, with a search for the band edges over many further k-points): 20 s on 16 vCPUs (AMD EPYC)."]}}